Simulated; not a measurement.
{"formula": "BN", "space_group": "P6_3/mmc", "property": "vacancy", "of": {"defect": "B vacancy", "charge": 0}, "method": {"name": "r²SCAN+rVV10 supercell, relaxed in a fixed cell", "program": "dft", "known_error": "In 25 pure metals the vacancy's energy was 0.3 eV from the measured one on average and up to 1.1 eV off, and five vacancies other than O's in compounds with a gap were 0.2 to 1.1 eV too low; no alloy or metallic compound was checked, and of magnetic compounds only two oxides, whose O vacancies were 0.3 and 0.9 eV too high."}, "notes": ["Only the neutral defect was calculated, though in a crystal with a gap a charged one may cost less.", "The remaining notes are on the crystal's structure and ground state.", "The gap in r²SCAN+rVV10 is typically 20 to 30% too narrow, by our tests."], "values": {"formation_energy_with_its_atom_put_in_its_element_eV": null, "element_as": null, "change_of_net_moment_muB": null}, "structure": {"cell": {"a": 2.499, "c": 7.006}, "sites": [["B", "2c", "1/3", "2/3", 0.25], ["N", "2b", 0, 0, 0.25]], "relaxed_in": "r²SCAN+rVV10", "starting_structure": "a calculated one from the Materials Project"}, "ground_state": {"method": "r²SCAN+rVV10", "program": "dft", "energy_above_hull_meV_per_atom": 14, "magnetic_order": "none"}, "notes_on_the_results": {"notes": ["Its energy isn't settled. Of the 41 atoms over 5.2 Å away, it moves 17 by more than the 0.5 Å that is allowed. The largest such move is N's 1.44 Å, so the supercell may be too small for it, or the crystal unstable. The crystal itself has a lower form, into which the defect lets it relax. With the atom put back, the supercell of 96 atoms relaxes to 10 meV per atom under the crystal, or 0.93 eV in all. There N has moved furthest, by 0.71 Å, and to within 0.1 Å the space group is P6_3/mmc. In a supercell of 96 atoms that repeats every 10.3 Å, the calculation gave 10.15 eV for the vacancy, against α-rhombohedral B (space group R-3m). The vacancy is set against the supercell relaxed without it, which lies 0.93 eV under the undistorted crystal. The cell's net moment changed by 1.00 μB. A lone vacancy's energy in this crystal may be very different, so nothing here counts as a value. A learned potential (PET-OMat) gave DFT its first guess. A further starting structure for DFT had a new bond between two of the vacancy's anions. That gave the lowest form, though those anions moved apart again. Its lead over the other forms may include the crystal's own gain.", "The remaining notes are on the crystal's structure and ground state.", "The crystal lies 14 meV per atom above another structure of this formula, a measured one (COD 9008997) in space group P6_3/mmc too but with its atoms arranged differently."]}, "run_times": {"this_property": ["The learned potential PET-OMat, relaxations of a supercell with a vacancy (95 atoms, 1 defect position): 2.3 min on 16 vCPUs (AMD EPYC).", "r²SCAN+rVV10 relaxation in a fixed cell, 8 runs (2×2×2 k-mesh): from 33 s (95 atoms, spin-polarised, 5 steps) to 76 s (96 atoms, 24 steps) on 16 vCPUs, summing to 7.1 min.", "r²SCAN+rVV10 single point, 15 runs: from 20 s (95 atoms, 2×2×2 k-mesh, spin-polarised) to 43 s (95 atoms, 16 k-points, spin-polarised) on 16 vCPUs (AMD EPYC), summing to 6.5 min.", "r²SCAN+rVV10 single point, 2 runs (4 atoms): 2 s (192 k-points) and 2 s (384 k-points) on 4 vCPUs.", "Together these used 4.2 vCPU-hours.", "Its runs, timed or not, include those on the perfect crystal, but not any shared ones behind its element's energy."]}}